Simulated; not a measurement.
{"formula": "CsBa2LaBr8", "space_group": "Pmmm", "property": "band gap", "method": {"name": "HSE06, without phonons or spin–orbit coupling, but for the values that name the coupling", "program": "dft"}, "notes": ["The change that spin–orbit coupling makes to the gap is from HSE06 made self-consistent with it.", "Coordinates of k are in the reciprocal axes of the conventional cell."], "values": {"band_gap_eV": 4.45, "gap_type": "direct", "valence_top_at": "Γ", "conduction_bottom_at": "Γ", "least_direct_gap_eV": 4.45, "band_gap_with_spin_orbit_eV": 4.4, "least_direct_gap_with_spin_orbit_eV": 4.4}, "structure": {"cell": {"a": 5.517, "b": 7.696, "c": 10.622}, "sites": [["Cs", "1a", 0, 0, 0], ["Ba", "2t", 0.5, 0.5, 0.2478], ["La", "1c", 0, 0, 0.5], ["Br", "2o", 0.5, 0.2656, 0], ["Br", "2p", 0.5, 0.2227, 0.5], ["Br", "4u", 0, 0.2529, 0.283]], "relaxed_in": "r²SCAN+rVV10", "starting_structure": "a calculated one from the Alexandria database"}, "ground_state": {"method": "r²SCAN+rVV10", "program": "dft", "energy_above_hull_meV_per_atom": 75, "band_gap_eV": 3.06, "magnetic_order": "none"}, "notes_on_the_results": {"notes": ["The valence bands are as high at the zone-boundary point k = (0, 0, 0.5), to within 0.01 eV.", "The conduction bands are as low at the zone-boundary point k = (0, 0.5, 0), to within 0.01 eV.", "The remaining notes are on the crystal's structure and ground state.", "The crystal's relaxation began in space group P2/m with 12 atoms in the primitive cell, and ended within 0.03 Å of the higher symmetry of space group Pmmm."], "on_the_method": {"known_error": "In our tests on ten ionic halides to which it gave 4 to 6 eV, HSE06 was 1.1 to 2.6 eV narrower than the measured band gap."}}, "run_times": {"this_property": ["HSE06 single point with band energies, 2 runs (12 atoms, 12 k-points, bands at 7 k-points): 12 to 13 s each on 16 vCPUs (Intel Xeon).", "r²SCAN+SOC single point with band energies (12 atoms, 18 k-points, with a search for the band edges over many further k-points): 8 s on 16 vCPUs (AMD EPYC).", "HSE06+SOC single point with band energies (12 atoms, 12 k-points, bands at 3 k-points): 53 s on 16 vCPUs (AMD EPYC).", "r²SCAN single point, 2 runs (12 atoms): 8 s (24 k-points) and 16 s (96 k-points) on 4 vCPUs (AMD EPYC).", "r²SCAN single point with band energies, 2 runs (12 atoms, 24 k-points): 5 s (bands at 76 k-points) and 5 s (bands at 35 k-points) on 16 vCPUs (AMD EPYC).", "Together these used 27 vCPU-minutes."]}}